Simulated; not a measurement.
{"formula": "AgMnTe3", "space_group": "R-3", "property": "magnetocrystalline anisotropy and orbital moments", "method": {"name": "r²SCAN with spin–orbit coupling, in the projected form, by second variation, summed by tetrahedra", "program": "dft", "known_error": "On 20 ferromagnetic metals in our tests, given their measured structures and orders, it had the measured easy direction for 16 and the anisotropy constant within a factor of two for 10, but another order can reverse its sign. r²SCAN has no unique form for spins that can tilt. On 60 random magnets with small cells, in the DFT code but with smearing, older PAW data and coarser k-meshes, the spin–orbit part in its multicollinear form, which we trust less, differed from the projected form's by a median of 21%, and had the other sign for 6. In the projected form, second variation came within 10% of self-consistent runs for 56 of the 58 of those that had both."}, "notes": ["The anisotropy is for 0 K, and includes the dipolar energy. We haven't tested the orbital moments against measurements.", "The remaining notes are on the crystal's structure and ground state.", "r²SCAN+rVV10 can give a metal moments that are too large, or that the real one lacks, and can choose the wrong order."], "caution": "Some of these results are doubtful; see the notes after them.", "values": {"anisotropy_constant_MJ_per_m3": -0.13, "anisotropy_energy_meV_per_magnetic_atom": -0.11, "easy_plane_at_right_angles_to": "c", "direction_is_clear_of_the_k_point_error": false, "spin_magnetisation_T": 0.24, "orbital_moments_μB": {"spins along c": {"Ag": 0.005, "Mn": 0.064, "Te": 0.032}, "spins along a": {"Ag": 0.006, "Mn": 0.058, "Te": 0.028}}}, "structure": {"cell": {"a": 7.116, "c": 17.97}, "sites": [["Ag", "6c", 0, 0, 0.135], ["Mn", "6c", 0, 0, 0.336], ["Te", "18f", 0.0041, 0.3699, 0.9185]], "relaxed_in": "r²SCAN+rVV10", "starting_structure": "a calculated one from the Alexandria database"}, "ground_state": {"method": "r²SCAN+rVV10", "program": "dft", "energy_above_hull_meV_per_atom": 91, "magnetic_order": "ferromagnetic"}, "notes_on_the_results": {"notes": ["Spin–orbit coupling is added to the collinear state by second variation. In r²SCAN the spin moments within atomic spheres are Ag −0.06, Mn 3.52, Te −0.19 μB.", "The spins come out lying in the plane at right angles to c. Along c they cost 0.108 meV per magnetic atom more, so K = −0.132 MJ/m³, to within about 0.141 from the k-points and how they are summed. K is too near its error, so which direction is easier isn't settled.", "In meV per magnetic atom, the energy along a less that along c is made of +0.137 from spin–orbit coupling in second variation with smearing, −0.231 from removing the smearing and −0.014 from the dipolar fields between the atoms (without a sample's shape). Half the change in each element's spin–orbit energy is Ag +0.005, Mn +0.098, Te +0.202. That splits what two elements cause together equally between them, and would add up to the first part if second order were exact. Here the shares add up to +0.305, which is far from it, so they are at best a rough guide to which element causes the anisotropy.", "Orbital moments are means over a site's atoms, projected on orthogonalised (Löwdin) atomic orbitals, in second variation, and positive where parallel to the atom's spin.", "The anisotropy field 2|K|/M would be 1.41 T, but no field, magnetic hardness or energy product is given as a value, since K's sign isn't settled.", "The dipolar part is summed over the spin density of the run without spin–orbit coupling. It leaves out each atom's field on itself, taking an atom to be all the points that lie nearest to it. With touching spheres as the atoms, it would be −0.013 meV per magnetic atom, in place of −0.014.", "In its projected form, r²SCAN sees the spin density only along the direction that is being tested, so a tilt of the spins away from that direction has no exchange field.", "By the DFT code's own check, second variation's spin–orbit part may be off even in sign, through terms of higher order in the coupling or too coarse a k-mesh.", "The finest k-mesh has 5,292 points. The directions' energies are summed on it by tetrahedra, which have no smearing but converge more slowly with the k-mesh. The density, the spin and orbital moments and the elements' shares have a Gaussian smearing of 0.1 eV. The PAW data and the cutoff, of 528 eV, are the defaults of the DFT code."]}, "run_times": {"this_property": ["r²SCAN single point (10 atoms, 196 k-points, spin-polarised): 27 s on 8 vCPUs (Intel Xeon).", "NumPy and SciPy, dipolar sum over the spin density: 6 s on 8 vCPUs (Intel Xeon).", "r²SCAN single point with force-theorem magnetic anisotropy, continued from the converged state, 2 runs (10 atoms, 196 k-points, spin-polarised): 3.0 min (1,568-point k-mesh for the non-self-consistent bands) and 7.7 min (5,292-point k-mesh for the non-self-consistent bands) on 8 vCPUs (Intel Xeon).", "Together these used 89 vCPU-minutes."]}}